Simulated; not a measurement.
{"formula": "SrMgSb2", "space_group": "I4/mmm", "property": "relaxed structure and formation energy", "method": {"name": "r²SCAN+rVV10", "program": "dft"}, "notes": ["A learned potential took the relaxation's first steps, and DFT finished it. No distortion of lower symmetry was looked for, except any that an order of spins or orbitals brings, so the crystal may be unstable against one.", "The values with spin–orbit coupling rest on a further run, with no atom moved. All the others leave it out.", "The hull is built from a list of measured and predicted phases of these elements, in the same method. Most of those were relaxed by a learned potential and then loosely by DFT, which in a few left the potential's cell as it was.", "The states at the Fermi level are averaged over about 0.1 eV.", "A label such as Sb1 counts that element's sites, in the structure's order.", "The formation energy is relative to fcc Sr (ferromagnetic in r²SCAN+rVV10, unlike the real metal; the moments lower that metal by about 8 meV per Sr atom), hcp Mg and rhombohedral Sb."], "values": {"formation_energy_eV_per_atom": -0.861, "energy_above_hull_meV_per_atom": 28, "cohesive_energy_eV_per_atom": 3.2, "band_gap_eV": 0.0, "states_at_fermi_level_per_eV_per_atom": 0.19, "unenhanced_sommerfeld_coefficient_mJ_per_K2_per_mol_of_atoms": 0.45, "density_g_per_cm3": 4.98, "volume_Å3_per_atom": 29.6, "magnetic_order": "none", "formation_energy_with_spin_orbit_eV_per_atom": -0.862, "band_gap_with_spin_orbit_eV": 0.0, "states_at_fermi_level_with_spin_orbit_per_eV_per_atom": 0.18, "dimensions_of_bonding": 3, "is_polar": false, "nearest_neighbours_Å": {"Mg–Sb": 2.87, "Sb–Sb": 3.16, "Sr–Sb": 3.42}, "neighbours": {"Sr": "8 Sb (4 at 3.42 and 4 at 3.51 Å)", "Mg": "4 Sb at 2.87 Å and 4 Mg at 3.16 Å", "Sb1": "4 Sb at 3.16 Å and 4 Sr at 3.42 Å", "Sb2": "4 Mg at 2.87 Å and 4 Sr at 3.51 Å"}, "lowest_mixture_of_other_formulas": [{"formula": "SrMg2Sb2", "space_group": "P-3m1", "share_of_atoms": 0.625, "formation_energy_eV_per_atom": -0.931, "structure_is_from": "the Materials Project"}, {"formula": "SrSb2", "space_group": "P2_1/m", "share_of_atoms": 0.375, "formation_energy_eV_per_atom": -0.818, "structure_is_from": "the Materials Project"}], "energy_above_that_mixture_meV_per_atom": 28}, "structure": {"cell": {"a": 4.469, "c": 23.713}, "sites": [["Sr", "4e", 0, 0, 0.1094], ["Mg", "4d", 0, 0.5, 0.25], ["Sb", "4c", 0, 0.5, 0], ["Sb", "4e", 0, 0, 0.3258]], "relaxed_in": "r²SCAN+rVV10", "before_relaxation": {"source": "a calculated one from the Alexandria database", "space_group": "I4/mmm", "cell": {"a": 4.513, "c": 23.892}, "sites": [["Sr", "4e", 0, 0, 0.1097], ["Mg", "4d", 0, 0.5, 0.25], ["Sb", "4c", 0, 0.5, 0], ["Sb", "4e", 0, 0, 0.3266]]}}, "notes_on_the_results": {"notes": ["Another structure of this formula, one built by analogy in space group Pnma, lies 7 meV per atom below the crystal. That structure has a formation energy of −0.868 eV per atom and 29.9 Å³ per atom, and is listed with 16 atoms in its primitive cell. On its own mesh of k-points, that structure's gap is 0.2 eV in r²SCAN+rVV10 (a full calculation, which looks between those k-points, may find it up to 1 eV narrower, or closed).", "No moments survive from a start with parallel spins.", "It has no gap, as the valence and conduction bands overlap, by at least 0.27 eV.", "With spin–orbit coupling it has no gap, as the valence and conduction bands overlap by at least 0.13 eV. Without it there is none, as they overlap by at least 0.27 eV. The two overlaps come from different k-points, so a change in them needn't all be the coupling's."], "on_the_method": {"known_error": "On compounds with a large volume per atom in our tests, it missed measured formation enthalpies by 0.06 eV per atom and volumes by 1.7% on average. Its competing phases and elements may have used any of our builds. Put on one zero, their energies agreed within 0.13 meV per atom in nine of ten, but about one magnetic run in fifty ended in another state."}}, "run_times": {"relaxation_and_ground_state": ["The learned potential PET-MAD, first guess at the structure, which DFT may not use (8 atoms): 14 s on 4 vCPUs (AMD EPYC).", "r²SCAN+rVV10 single point, 4 runs (8 atoms): from 7 s (128 k-points, light settings) to 21 s (512 k-points) on 4 vCPUs, summing to 49 s.", "r²SCAN+rVV10 relaxation (8 atoms, 100 k-points, 5 steps): 23 s on 4 vCPUs (Intel Xeon).", "r²SCAN+rVV10 relaxation (8 atoms, 243 k-points, 4 steps): 9 s on 16 vCPUs (Intel Xeon).", "r²SCAN+rVV10 single point with band energies, 2 runs (8 atoms, 243 k-points): 8 s (bands at 127 k-points) and 13 s (bands at 313 k-points) on 16 vCPUs.", "r²SCAN+rVV10 single point with band energies, 2 runs (8 atoms, 243 k-points): 9 s (bands at 11 k-points) and 29 s (bands at 38 k-points) on 4 vCPUs (Intel Xeon).", "r²SCAN+rVV10 single point with density of states (8 atoms, 147 k-points, 1,176-point k-mesh for the density of states): 14 s on 16 vCPUs (Intel Xeon).", "r²SCAN+rVV10+SOC single point with density of states (8 atoms, 147 k-points, 1,176-point k-mesh for the density of states): 67 s on 16 vCPUs (AMD EPYC).", "r²SCAN+rVV10+SOC single point with band energies (8 atoms, 147 k-points, bands at 12 k-points): 7 s on 16 vCPUs (AMD EPYC).", "Together these used 40 vCPU-minutes."]}}